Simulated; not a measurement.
{"formula": "CsBi3Se5", "space_group": "Pnma", "property": "a calculation that gave no result", "of": "a U for most anions' p and metals' d shells, and the gap", "method": {"name": "ACBN0, starting from the crystal as relaxed in r²SCAN+rVV10", "program": "Octopus 16.4", "in_general": "ACBN0 gives most anions' p shells and most metals' filled or filling d shells a U, from their Hartree–Fock energy, self-consistently in PBEsol without spin–orbit coupling. Its orbitals aren't orthogonalised, which can change gaps by 1 eV. A magnet starts from its ground state's order, and its orbitals' states aren't searched. On 67 crystals, four magnetic, our tests missed measured gaps by 0.5 eV on average, and by up to 2.4. Our own scripts read the gaps from them."}, "notes": ["Its times may leave out other runs that it had begun."], "structure": {"cell": {"a": 22.584, "b": 4.148, "c": 12.421}, "sites": [["Cs", "4c", 0.2124, 0.25, 0.0108], ["Bi", "4c", 0.0252, 0.25, 0.1369], ["Bi", "4c", 0.1237, 0.25, 0.6968], ["Bi", "4c", 0.4254, 0.25, 0.9078], ["Se", "4c", 0.0623, 0.25, 0.9151], ["Se", "4c", 0.1558, 0.25, 0.4733], ["Se", "4c", 0.3004, 0.25, 0.2541], ["Se", "4c", 0.387, 0.25, 0.695], ["Se", "4c", 0.4805, 0.25, 0.1392]], "relaxed_in": "r²SCAN+rVV10", "starting_structure": "a measured one from the Crystallography Open Database"}, "notes_on_the_results": {"notes": ["The calculation was stopped at our limit on time or memory, which doesn't show that ACBN0 fails here."]}, "run_times": {"this_calculation": ["Octopus, PBEsol ACBN0 self-consistent DFT+U ground state, unfinished (36 atoms, 16 k-points, 26×74×134 real-space grid): 22 min on 60 vCPUs (Intel Xeon)."]}}